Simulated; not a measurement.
{"formula": "NbMnPd6", "space_group": "P4/mmm", "property": "magnetic ground state among collinear orders", "method": {"name": "r²SCAN", "program": "dft", "known_error": "On metals of V to Ni other than oxides and halides in our tests, it told rightly whether a magnet has a net moment or is an antiferromagnet in 82 of 96, made strong magnets' net moments 14% too large on average, and gave moments to 13 of 22 that have no magnetic order. Its competing phases and elements may have used one too. Put on one zero, their energies agreed within 0.13 meV per atom in nine of ten, but about one magnetic run in fifty ended in another state."}, "notes": ["The moments are spins alone, and a site's is that within a sphere whose radius is about 0.4 of its atom's shortest bond.", "A label such as Pd2 counts that element's sites, in the structure's order.", "The polarisation is averaged over about 0.1 eV.", "Moments that are too large can reverse the polarisation's sign, as they do in iron.", "In our tests r²SCAN made most magnetic metals' net moments too large, a few by over half. A weak moment can be several times too large, and even a large one may not be real."], "caution": "Some of these results are doubtful; see the notes after them.", "values": {"magnetic_order": "ferromagnetic", "kind_of_order_is_decided_in_this_method": false, "net_moment_μB_per_formula_unit": 4.66, "magnetisation_T": 0.45, "site_moments_μB": {"Mn": 4.28, "Pd2": 0.11, "Pd3": 0.05}, "spin_polarisation_at_fermi_level_percent": 16, "list_of_orders": [{"order": "spins opposed in none of the Mn–Mn pairs at 3.93 Å and all at 7.82 Å", "energy_meV_per_magnetic_atom": -2.6}, {"order": "parallel spins", "energy_meV_per_magnetic_atom": 0}, {"order": "spins opposed in 1/4 of the Mn–Mn pairs at 3.93 Å and none at 7.82 Å", "energy_meV_per_magnetic_atom": 17.6}, {"order": "spins opposed in half of the Mn–Mn pairs at 3.93 Å and none at 7.82 Å", "energy_meV_per_magnetic_atom": 27}, {"order": "spins opposed in all of the Mn–Mn pairs at 3.93 Å and none at 7.82 Å", "energy_meV_per_magnetic_atom": 37}]}, "structure": {"cell": {"a": 3.927, "c": 7.829}, "sites": [["Nb", "1a", 0, 0, 0], ["Mn", "1b", 0, 0, 0.5], ["Pd", "1c", 0.5, 0.5, 0], ["Pd", "1d", 0.5, 0.5, 0.5], ["Pd", "4i", 0, 0.5, 0.2455]], "relaxed_in": "r²SCAN", "starting_structure": "a calculated one from the Alexandria database"}, "ground_state": {"method": "r²SCAN", "program": "dft", "energy_above_hull_meV_per_atom": 0}, "notes_on_the_results": {"notes": ["By their coarse meshes of k-points, the list's energies can be several meV off.", "The magnetic order is undecided, since the lowest states are too close to rank with confidence. One of them has opposed spins and no net moment, and the values are for another.", "This is the lowest state found from seven collinear starts. The list's distances and energies, per Mn, are from rougher runs with fewer k-points, on the structure relaxed from parallel spins. With the two compared states relaxed and with the full k-points, the best other state lies 2.0 meV per Mn higher. The list leaves out further states, from +31 up."]}}